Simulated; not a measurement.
{"formula": "TaNb3In2C2", "space_group": "P3m1", "property": "Bader charges", "method": {"name": "r²SCAN, with Bader's analysis of the density", "program": "our DFT code", "known_error": "In our tests on over 100 crystals, our DFT code's and VASP's mean charges of an element differed by 0.01 e in the median, and by about 0.3 e at most, in perchlorates, where our DFT code's match a calculation with all the electrons."}, "notes": ["Sites are numbered by element in the order of the structure's list, and are given only where an element's atoms differ by 0.05 e or more.", "A Bader charge is not an oxidation state: in a salt it's usually smaller, and in an alloy it also counts how the atoms share the space.", "Our own script averages the atoms' charges, and gives any maximum of the density on a bond between two like atoms of a non-metal or metalloid to those atoms.", "Electrons between the atoms, as in an electride, count as an atom's unless the density has a maximum there.", "The values leave out spin–orbit coupling."], "values": {"mean_charges_e": {"Ta": 1.29, "Nb": 1.21, "In": -0.53, "C": -1.93}, "charges_of_unlike_sites_e": {"C1": -1.88, "C2": -1.97}, "mean_basin_volumes_Å3": {"Ta": 14.6, "Nb": 14.4, "In": 22.8, "C": 11.3}}, "structure": {"cell": {"a": 3.174, "c": 14.444}, "sites": [["Ta", "1a", 0, 0, 0], ["Nb", "1a", 0, 0, 0.334], ["Nb", "1b", "1/3", "2/3", 0.4995], ["Nb", "1b", "1/3", "2/3", 0.8349], ["In", "1a", 0, 0, 0.6673], ["In", "1b", "1/3", "2/3", 0.167], ["C", "1c", "2/3", "1/3", 0.4169], ["C", "1c", "2/3", "1/3", 0.9188]], "relaxed_in": "r²SCAN", "starting_structure": "a calculated one, made by putting other elements into a structure from the Materials Project or the Crystallography Open Database and relaxing it with the learned potential PET-OMat"}, "ground_state": {"method": "r²SCAN", "program": "our DFT code", "energy_above_hull_meV_per_atom": 14, "magnetic_order": "none"}, "run_times": {"this_property": ["Our DFT code, r²SCAN single point with Bader charges (8 atoms, 882 k-points): 34 s on 4 vCPUs (AMD EPYC)."]}}